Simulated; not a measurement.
{"series": "Core levels after adsorption of H2S and the thiols, RSH, on bare Cu(111)", "what_changes": "the group R", "about": "These values are gathered from the members' own records, and the series may have further members that aren't given here. A pair of members is compared in the methods that have both. The methods disagree on it if two put it in opposite orders, each by more than any stated margin, and it's otherwise too close to tell if one is within that margin. Signs are counted likewise. A percentage is null where the mean size is within the margin. Agreement between methods doesn't show that they're right.", "quantities": [{"quantity": "S 2p3/2 binding energy from the Fermi level, in eV", "methods_and_checks": ["Plane-wave PAW DFT in VASP 6.6.1, as the difference of total energies with and without a core hole, corrected on a surface for the hole's periodic images. Each functional takes the same structure, which r²SCAN+rVV10 in our DFT code relaxed, mostly from a learned potential's proposal. Each element's binding energies are tied to one measured line, so the functionals' agreement on their size shows little, and it's their changes between members that test them. The runs have a frozen core, and on our test molecules r²SCAN's 2p shifts of Al, Si, P and S were on average 6 to 7% larger than all-electron PySCF's, by up to 0.6 eV, and some metals' were off by as large a share or more. A small shift whose initial- and final-state parts nearly cancel can be off by a larger one. A member with unlike atoms of an element gives the sort that its note names. Unless the quantity names an element, that atom can be of another element from one member to the next, as the one that binds comes first. Outside metals each face has its own zero, its vacuum level, so a change of binding energy between faces includes that of their potentials, and spectra wouldn't show it as it stands. Members can differ in their site and coverage, and their own records have the known errors."], "members": [{"member": "H2S", "note": "2p3/2 of S in H2S, bonded to 2 H, and to Cu of the surface", "r²SCAN": 164.03, "RPBE": 163.98, "PBEsol": 163.92}, {"member": "MeSH", "note": "2p3/2 of S in MeSH, bonded to H and C, and to Cu of the surface; its sort is unchecked against measurements", "r²SCAN": 163.78, "RPBE": 163.76, "PBEsol": 163.7}, {"member": "EtSH", "note": "2p3/2 of S in EtSH, bonded to H and C, and to Cu of the surface; its sort is unchecked against measurements", "r²SCAN": 163.61, "RPBE": 163.6, "PBEsol": 163.54}, {"member": "BuSH", "note": "2p3/2 of S in BuSH, bonded to H and C, and to Cu of the surface; its sort is unchecked against measurements", "r²SCAN": 163.63, "RPBE": 163.62, "PBEsol": 163.56}, {"member": "HexSH", "note": "2p3/2 of S in HexSH, bonded to H and C, and to Cu of the surface; its sort is unchecked against measurements", "r²SCAN": 163.61, "RPBE": 163.6, "PBEsol": 163.53}, {"member": "PhSH", "note": "2p3/2 of S in PhSH, bonded to H and C, and to Cu of the surface; its sort is unchecked against measurements", "r²SCAN": 163.99, "RPBE": 163.95, "PBEsol": 163.9}], "agreement": {"margin": 0.1, "all methods": {"on_each_member's_sign": {"agree": 6, "disagree": 0}, "on_each_pair's_order": {"agree": 11, "disagree": 0, "too_close_to_tell": 4}}, "RPBE against r²SCAN": {"on_each_member's_sign": {"agree": 6, "disagree": 0}, "on_each_pair's_order": {"agree": 11, "disagree": 0, "too_close_to_tell": 4}, "mean_difference": -0.0233, "mean_absolute_difference_as_percent_of_the_mean_size": 0.0, "mean_absolute_difference_in_changes_between_members_as_percent_of_their_mean_size": 8.8}, "PBEsol against r²SCAN": {"on_each_member's_sign": {"agree": 6, "disagree": 0}, "on_each_pair's_order": {"agree": 11, "disagree": 0, "too_close_to_tell": 4}, "mean_difference": -0.0833, "mean_absolute_difference_as_percent_of_the_mean_size": 0.1, "mean_absolute_difference_in_changes_between_members_as_percent_of_their_mean_size": 7.7}}}, {"quantity": "shift of the named atom's line from the free molecule's, in eV", "methods_and_checks": ["Plane-wave PAW DFT in VASP 6.6.1, as the difference of total energies with and without a core hole, corrected on a surface for the hole's periodic images. Each functional takes the same structure, which r²SCAN+rVV10 in our DFT code relaxed, mostly from a learned potential's proposal. Each element's binding energies are tied to one measured line, so the functionals' agreement on their size shows little, and it's their changes between members that test them. The runs have a frozen core, and on our test molecules r²SCAN's 2p shifts of Al, Si, P and S were on average 6 to 7% larger than all-electron PySCF's, by up to 0.6 eV, and some metals' were off by as large a share or more. A small shift whose initial- and final-state parts nearly cancel can be off by a larger one. A member with unlike atoms of an element gives the sort that its note names. Unless the quantity names an element, that atom can be of another element from one member to the next, as the one that binds comes first. Outside metals each face has its own zero, its vacuum level, so a change of binding energy between faces includes that of their potentials, and spectra wouldn't show it as it stands. Members can differ in their site and coverage, and their own records have the known errors."], "members": [{"member": "H2S", "note": "2p3/2 of S in H2S, bonded to 2 H, and to Cu of the surface; counted from free H2S's S bonded to 2 H", "r²SCAN": -1.32, "RPBE": -1.61, "PBEsol": -1.36}, {"member": "MeSH", "note": "2p3/2 of S in MeSH, bonded to H and C, and to Cu of the surface; counted from free MeSH's S bonded to H and C; its sort is unchecked against measurements", "r²SCAN": -0.83, "RPBE": -1.08, "PBEsol": -0.88}, {"member": "EtSH", "note": "2p3/2 of S in EtSH, bonded to H and C, and to Cu of the surface; counted from free EtSH's S bonded to H and C; its sort is unchecked against measurements", "r²SCAN": -0.71, "RPBE": -0.95, "PBEsol": -0.75}, {"member": "BuSH", "note": "2p3/2 of S in BuSH, bonded to H and C, and to Cu of the surface; counted from free BuSH's S bonded to H and C; its sort is unchecked against measurements", "r²SCAN": -0.56, "RPBE": -0.79, "PBEsol": -0.6}, {"member": "PhSH", "note": "2p3/2 of S in PhSH, bonded to H and C, and to Cu of the surface; counted from free PhSH's S bonded to H and C; its sort is unchecked against measurements", "r²SCAN": -0.57, "RPBE": -0.8, "PBEsol": -0.62}], "agreement": {"margin": 0.1, "all methods": {"on_each_member's_sign": {"agree": 5, "disagree": 0}, "on_each_pair's_order": {"agree": 9, "disagree": 0, "too_close_to_tell": 1}}, "RPBE against r²SCAN": {"on_each_member's_sign": {"agree": 5, "disagree": 0}, "on_each_pair's_order": {"agree": 9, "disagree": 0, "too_close_to_tell": 1}, "mean_difference": -0.248, "mean_absolute_difference_as_percent_of_the_mean_size": 31.1, "mean_absolute_difference_in_changes_between_members_as_percent_of_their_mean_size": 7.9}, "PBEsol against r²SCAN": {"on_each_member's_sign": {"agree": 5, "disagree": 0}, "on_each_pair's_order": {"agree": 9, "disagree": 0, "too_close_to_tell": 1}, "mean_difference": -0.044, "mean_absolute_difference_as_percent_of_the_mean_size": 5.5, "mean_absolute_difference_in_changes_between_members_as_percent_of_their_mean_size": 1.7}}}, {"quantity": "shift from the substrate's own line, of a surface atom that the species has changed, in eV", "methods_and_checks": ["Plane-wave PAW DFT in VASP 6.6.1, as the difference of total energies with and without a core hole, corrected on a surface for the hole's periodic images. Each functional takes the same structure, which r²SCAN+rVV10 in our DFT code relaxed, mostly from a learned potential's proposal. Each element's binding energies are tied to one measured line, so the functionals' agreement on their size shows little, and it's their changes between members that test them. The runs have a frozen core, and on our test molecules r²SCAN's 2p shifts of Al, Si, P and S were on average 6 to 7% larger than all-electron PySCF's, by up to 0.6 eV, and some metals' were off by as large a share or more. A small shift whose initial- and final-state parts nearly cancel can be off by a larger one. A member with unlike atoms of an element gives the sort that its note names. Unless the quantity names an element, that atom can be of another element from one member to the next, as the one that binds comes first. Outside metals each face has its own zero, its vacuum level, so a change of binding energy between faces includes that of their potentials, and spectra wouldn't show it as it stands. Members can differ in their site and coverage, and their own records have the known errors."], "members": [{"member": "H2S", "note": "2p3/2 of surface Cu bonded to 9 Cu, and to S of the species", "r²SCAN": -0.02, "RPBE": -0.02, "PBEsol": -0.02}, {"member": "MeSH", "note": "2p3/2 of surface Cu bonded to 9 Cu, and to S of the species; its sort is unchecked against measurements", "r²SCAN": 0.0, "RPBE": 0.0, "PBEsol": 0.0}, {"member": "EtSH", "note": "2p3/2 of surface Cu bonded to 9 Cu, and to S of the species; its sort is unchecked against measurements", "r²SCAN": -0.01, "RPBE": -0.01, "PBEsol": -0.01}, {"member": "BuSH", "note": "2p3/2 of surface Cu bonded to 9 Cu, and to S of the species; its sort is unchecked against measurements", "r²SCAN": -0.01, "RPBE": -0.02, "PBEsol": -0.02}, {"member": "HexSH", "note": "2p3/2 of surface Cu bonded to 9 Cu, and to S of the species; its sort is unchecked against measurements", "r²SCAN": 0.02, "RPBE": 0.02, "PBEsol": 0.01}, {"member": "PhSH", "note": "2p3/2 of surface Cu bonded to 9 Cu, and to S of the species; its sort is unchecked against measurements", "r²SCAN": -0.02, "RPBE": -0.03, "PBEsol": -0.03}], "agreement": {"margin": 0.1, "all methods": {"on_each_member's_sign": {"agree": 0, "disagree": 0, "too_close_to_tell": 6}, "on_each_pair's_order": {"agree": 0, "disagree": 0, "too_close_to_tell": 15}}, "RPBE against r²SCAN": {"on_each_member's_sign": {"agree": 0, "disagree": 0, "too_close_to_tell": 6}, "on_each_pair's_order": {"agree": 0, "disagree": 0, "too_close_to_tell": 15}, "mean_difference": -0.00333, "mean_absolute_difference_as_percent_of_the_mean_size": null, "mean_absolute_difference_in_changes_between_members_as_percent_of_their_mean_size": null}, "PBEsol against r²SCAN": {"on_each_member's_sign": {"agree": 0, "disagree": 0, "too_close_to_tell": 6}, "on_each_pair's_order": {"agree": 0, "disagree": 0, "too_close_to_tell": 15}, "mean_difference": -0.005, "mean_absolute_difference_as_percent_of_the_mean_size": null, "mean_absolute_difference_in_changes_between_members_as_percent_of_their_mean_size": null}}}, {"quantity": "C 1s binding energy from the Fermi level, in eV", "methods_and_checks": ["Plane-wave PAW DFT in VASP 6.6.1, as the difference of total energies with and without a core hole, corrected on a surface for the hole's periodic images. Each functional takes the same structure, which r²SCAN+rVV10 in our DFT code relaxed, mostly from a learned potential's proposal. Each element's binding energies are tied to one measured line, so the functionals' agreement on their size shows little, and it's their changes between members that test them. The runs have a frozen core, and on our test molecules r²SCAN's 2p shifts of Al, Si, P and S were on average 6 to 7% larger than all-electron PySCF's, by up to 0.6 eV, and some metals' were off by as large a share or more. A small shift whose initial- and final-state parts nearly cancel can be off by a larger one. A member with unlike atoms of an element gives the sort that its note names. Unless the quantity names an element, that atom can be of another element from one member to the next, as the one that binds comes first. Outside metals each face has its own zero, its vacuum level, so a change of binding energy between faces includes that of their potentials, and spectra wouldn't show it as it stands. Members can differ in their site and coverage, and their own records have the known errors."], "members": [{"member": "MeSH", "note": "1s of C in MeSH, bonded to 3 H and S; its sort is unchecked against measurements", "r²SCAN": 285.37, "RPBE": 285.33, "PBEsol": 285.26}, {"member": "EtSH", "note": "1s of C in EtSH, bonded to 2 H, C and S; its sort is unchecked against measurements", "r²SCAN": 285.44, "RPBE": 285.41, "PBEsol": 285.37}, {"member": "BuSH", "note": "1s of C in BuSH, bonded to 2 H, C and S; its sort is unchecked against measurements", "r²SCAN": 285.36, "RPBE": 285.32, "PBEsol": 285.28}, {"member": "HexSH", "note": "1s of C in HexSH, bonded to 2 H, C and S; its sort is unchecked against measurements", "r²SCAN": 285.4, "RPBE": 285.36, "PBEsol": 285.34}, {"member": "PhSH", "note": "1s of C in PhSH, bonded to 2 C and S; its sort is unchecked against measurements", "r²SCAN": 285.26, "RPBE": 285.16, "PBEsol": 285.24}], "agreement": {"margin": 0.1, "all methods": {"on_each_member's_sign": {"agree": 5, "disagree": 0}, "on_each_pair's_order": {"agree": 1, "disagree": 0, "too_close_to_tell": 9}}, "RPBE against r²SCAN": {"on_each_member's_sign": {"agree": 5, "disagree": 0}, "on_each_pair's_order": {"agree": 3, "disagree": 0, "too_close_to_tell": 7}, "mean_difference": -0.05, "mean_absolute_difference_as_percent_of_the_mean_size": 0.0, "mean_absolute_difference_in_changes_between_members_as_percent_of_their_mean_size": null}, "PBEsol against r²SCAN": {"on_each_member's_sign": {"agree": 5, "disagree": 0}, "on_each_pair's_order": {"agree": 1, "disagree": 0, "too_close_to_tell": 9}, "mean_difference": -0.068, "mean_absolute_difference_as_percent_of_the_mean_size": 0.0, "mean_absolute_difference_in_changes_between_members_as_percent_of_their_mean_size": null}}}]}